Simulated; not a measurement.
{"formula": "ScTa2S6", "space_group": "C2/m", "property": "electric field gradients and quadrupole couplings", "method": {"name": "r²SCAN+rVV10", "program": "dft", "known_error": "In our tests on 74 crystals, 83 quadrupole couplings of various elements lay typically 10% from the measured ones, and within 25% four times in five, though small ones can be far off."}, "notes": ["The gradients are for atoms at rest. Vzz is the tensor's principal value of largest size. A coupling is the size of eQVzz/h, for the isotope's tabulated quadrupole moment Q (Stone, IAEA, INDC(NDS)-0833, 2021). A site's number counts its element's sites in the structure's order.", "Spin–orbit coupling is left out, which can move the gradients at and beside Ta. In our tests it moved some heavy elements' by next to nothing, and Bi's in Bi₂Se₃ by over half."], "caution": "Some of these results are doubtful; see the notes after them.", "structure": {"cell": {"a": 13.3, "b": 3.458, "c": 8.423, "beta": 106.17}, "sites": [["Sc", "2a", 0, 0, 0], ["Ta", "4i", 0.3325, 0, 0.6742], ["S", "4i", 0.0346, 0, 0.3152], ["S", "4i", 0.3059, 0, 0.3642], ["S", "4i", 0.3552, 0, 0.9635]], "relaxed_in": "r²SCAN+rVV10", "starting_structure": "a calculated one from the Alexandria database"}, "values": {"sites": {"Sc": {"Vzz_1e21_V_per_m2": -1.26, "asymmetry": 0.41, "Vzz_axis": "at 47° to its shortest bond (to S)", "isotope": "45Sc", "quadrupole_coupling_size_MHz": 6.72, "highest_NQR_line_MHz": 1.42}, "Ta": {"Vzz_1e21_V_per_m2": -11.9, "asymmetry": 0.35, "isotope": "181Ta", "quadrupole_coupling_size_MHz": 908, "highest_NQR_line_MHz": 192}, "S1": {"Vzz_1e21_V_per_m2": -1.5, "asymmetry": 0.89, "isotope": "33S", "quadrupole_coupling_size_MHz": 2.51, "highest_NQR_line_MHz": 1.41}, "S2": {"Vzz_1e21_V_per_m2": -1.41, "asymmetry": 0.75, "isotope": "33S", "quadrupole_coupling_size_MHz": 2.37, "highest_NQR_line_MHz": 1.29}, "S3": {"Vzz_1e21_V_per_m2": 0.7, "asymmetry": 0.3, "isotope": "33S", "quadrupole_coupling_size_MHz": 1.17, "highest_NQR_line_MHz": 0.596}}}, "ground_state": {"method": "r²SCAN+rVV10", "program": "dft", "energy_above_hull_meV_per_atom": 23, "magnetic_order": "none"}, "notes_on_the_results": {"notes": ["At Ta, S1, S2 and S3, a coarser mesh of k-points may change the gradient by up to a quarter, or by 0.04 × 10²¹ V/m² where it is small.", "Where the asymmetry is near 1, Vzz's sign and axis say little."]}, "run_times": {"this_property": ["r²SCAN+rVV10 single point with electric field gradients, 2 runs (9 atoms): 15 s (1,120 k-points) and 27 s (2,304 k-points) on 16 vCPUs (AMD EPYC)."]}}